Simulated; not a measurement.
{"formula": "FeSi4P4", "space_group": "P1", "property": "point defect", "of": {"defect": "Se on P's site", "site": ["P", "1a", 0.1568, 0.0112, 0.3092]}, "method": {"name": "DD-RSH-CAM supercell at one k-point, with the atoms held where r²SCAN left them after a search in PBEsol, and corrected for its size", "program": "VASP 6.6.1, with our DFT code for the band gap and the permittivities, and pydefect 0.10.1 for the correction", "known_error": "Seventeen donors' levels were 0.19 eV from measured ones on average, but the six deeper than 0.1 eV were 0.4 off and the worst 1.7."}, "notes": ["VASP then ran DD-RSH-CAM on three of the defect's structures and on the perfect cell, with the atoms held. Those are the states that were stable in r²SCAN or might become so, and the hybrid hasn't tested any other charge. The valence-band top is the perfect cell's highest level, moved by r²SCAN's step from its k-point to the true top, and the gap of 1.5 eV is DD-RSH-CAM's by our DFT code. DD-RSH-CAM's share of exact exchange falls from 100% at short range to 7% at long range, which is the inverse of the crystal's electronic permittivity, and is half way between at 0.4 Å. Where a band edge is made of d levels whose shell isn't full, DD-RSH-CAM's gap can be far too wide: by 1 to 3 eV in the monoxides from MnO to NiO (Liu et al., 2020, J. Phys.: Condens. Matter 32, 015502). In our tests it is 0.7 eV too wide in TiO₂, whose shell is empty, and in LiCoO₂, whose cobalt has no moment, it is 6.5 eV where HSE06 gives 4.2.", "Only the nearest neighbours are listed, so longer bonds may be left out.", "A shallow level's depth isn't the hybrid's own, since the model takes its mass and permittivity from the study in r²SCAN.", "The remaining notes are on the crystal's structure and ground state.", "The gap in r²SCAN is typically 20 to 30% too narrow, by our tests."], "caution": "Some of these results are doubtful; see the notes after them.", "values": {"host_band_gap_eV": 1.45, "stable_charges": [1, 0], "transition_levels": [{"charges": "+1/0", "above_valence_band_eV": 1.41, "below_conduction_band_eV": 0.04, "kind": "shallow donor"}]}, "structure": {"cell": {"a": 4.873, "b": 5.545, "c": 6.06, "alpha": 85.34, "beta": 68.37, "gamma": 70.39}, "sites": [["Fe", "1a", 0, 0, 0], ["Si", "1a", 0.2385, 0.3382, 0.431], ["Si", "1a", 0.3458, 0.5999, 0.8853], ["Si", "1a", 0.681, 0.7771, 0.2165], ["Si", "1a", 0.8473, 0.9715, 0.6973], ["P", "1a", 0.1568, 0.0112, 0.3092], ["P", "1a", 0.3296, 0.2194, 0.7686], ["P", "1a", 0.6341, 0.3998, 0.1177], ["P", "1a", 0.7637, 0.6423, 0.5646]], "relaxed_in": "r²SCAN", "starting_structure": "a calculated one from the Materials Project"}, "ground_state": {"method": "r²SCAN", "program": "our DFT code", "energy_above_hull_meV_per_atom": 0, "magnetic_order": "none"}, "notes_on_the_results": {"notes": ["Charges from +1 to −1 were calculated, in a supercell of 63 atoms whose images lie 9.5 Å apart. There, at one mean-value k-point, away from Γ, VASP relaxed 14 defect structures with PBEsol, and then, with r²SCAN, the best at each charge that the defect held. A relaxation stops, often at its first step in the second functional, once it is predicted to gain under 4 meV more in the first or 8 meV in the second, and that gain is counted. One that runs out of steps may have up to 50 meV left. The size correction (after Kumagai and Oba) uses a static permittivity of 16.7 to 20.0 by axis. Of three sites it is on the one that is lowest at a charge of +1, by 0.02 and 0.09 eV in PBEsol. Its other charges were started only there, and on another site its levels may differ. Of the four sites that P has, only three were calculated.", "As the Fermi level rises through the gap, the defect's charge goes from +1 to 0. (+1/0) is shallow: no deeper state of its electron was found, and a hydrogen-like model with a calculated band mass of 1 free-electron masses binds it by roughly 0.042 eV. No negative state was found to be stable in the gap (though the crossing (+1/−1) lies only 0.30 eV inside the conduction band).", "Counting from the valence-band top, the study from r²SCAN's energies, in HSE06's gap of 1.9 eV, has (+1/0) shallow, about 0.042 eV from the conduction-band bottom by a hydrogen-like model.", "At a charge of +1, it has 3 Si at 2.31 to 2.45 Å and 1 Fe at 2.39 Å, where P had 3 Si at 2.22 to 2.32 Å and 1 Fe at 2.28 Å.", "This method can miss carriers that trap themselves on low-spin Co in its oxides, so it may miss one on Fe here, and a shallow level may in truth be deep. At a charge of −1 the extra electrons spread widely from each of the search's usual starting structures that settled in PBEsol, whose conduction band lies too low. So four distorted starting structures were relaxed again at a k-point where that band lies 0.29 eV higher. None gave a settled structure with those electrons localised in the gap. A DX centre isn't ruled out."]}, "run_times": {"this_property": ["Our DFT code, r²SCAN DFPT permittivity and Born charges with their ground state (9 atoms, 120 k-points, further k-points of its own for the field's response): 43 s on 16 vCPUs (AMD EPYC).", "Our DFT code, RPA@r²SCAN dielectric matrix at one q-point with its ground state (9 atoms, 4 k-points, 1,285 empty bands, 150 eV screening cutoff): 20 s on 16 vCPUs (Intel Xeon).", "Our DFT code, DD-RSH-CAM single point (9 atoms, 120 k-points): 3.0 min on 16 vCPUs (Intel Xeon).", "Our DFT code, DD-RSH-CAM's screened stand-in single point with band energies (9 atoms, 120 k-points, bands at 8 k-points): 2.8 min on 16 vCPUs (Intel Xeon).", "Our DFT code, r²SCAN single point (9 atoms, 75 k-points): 10 s on 4 vCPUs (Intel Xeon 6975P-C).", "Our DFT code, HSE06 single point with band energies (9 atoms, 120 k-points, bands at 8 k-points): 3.6 min on 16 vCPUs (AMD EPYC).", "Our DFT code, r²SCAN single point with band energies (9 atoms, 150 k-points, bands at 4 k-points): 14 s on 4 vCPUs (Intel Xeon 6975P-C).", "Our DFT code, r²SCAN DFPT Γ-point phonons, permittivity and Born charges with their ground state (9 atoms, 120 k-points, further k-points of its own for the field's response): 60 s on 16 vCPUs (AMD EPYC).", "pydefect, finite-size charge corrections, 15 runs: 1 to 2 s each on 4 vCPUs (AMD EPYC), summing to 17 s.", "Its runs, timed or not, include those on the perfect crystal, and the semilocal search for the defect's structures."]}}